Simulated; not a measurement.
{"series": "Binding of NH₂OH, to give Ru(II) with n × hydroxylamine, at a net charge of +2", "what_changes": "the number of ligands, n", "about": "These values are gathered from the members' own records, and the series may have further members that aren't given here. A pair of members is compared in the methods that have both. The methods disagree on it if two put it in opposite orders, each by more than any stated margin, and it's otherwise too close to tell if one is within that margin. Signs are counted likewise. A percentage is null where the mean size is within the margin. Agreement between methods doesn't show that they're right.", "quantities": [{"quantity": "log₁₀ K of binding, with 12 outer waters", "methods_and_checks": ["Single points in def2-TZVPD and SMD water, with any CCSD(T) in a local approximation (DLPNO) and near its basis limit, on B3LYP-D4's structures and vibrations of the lowest forms that a learned potential proposed, at 25 °C. Any CCSD(T) has ωB97M-V's outer waters. All methods share their arrangements, which scatter by about 6 kJ/mol a solute, so small differences between members may be chance. Against 553 binding constants that were measured, or follow from measured constants, ωB97M-V's values with 12 outer waters were 2.5 powers of ten off on average (50% of their mean size), with a mean error of +1.8. The other methods' average misses were: PBE0-D3(BJ) 3.3, r²SCAN-D4 2.9, CCSD(T) 2.5 (on 131). Between like-charged cases that differ only in the ion or the ligand, the 2741 changes were off by 67% of their measured mean size, and 92% of the 1754 of a power of ten or more had the right sign. Within one oxidation state, the 2708 changes were off by 67% of their measured mean size, and 92% of the 1736 of a power of ten or more had the right sign. The check of ωB97M-V, whose marks were 2 powers of ten, 50% and 85%, was missed."], "members": [{"member": "n = 1", "note": "[Ru(H₂O)₆]²⁺ + NH₂OH ⇌ [Ru(NH₂OH)(H₂O)₅]²⁺ + H₂O. Its record lists a doubt.", "ωB97M-V": 9.4, "PBE0-D3(BJ)": 10.9, "r²SCAN-D4": 12.0, "CCSD(T)": 10.2}, {"member": "n = 2", "note": "[Ru(NH₂OH)(H₂O)₅]²⁺ + NH₂OH ⇌ [Ru(NH₂OH)₂(H₂O)₄]²⁺ + H₂O.", "ωB97M-V": 7.2, "PBE0-D3(BJ)": 9.0, "r²SCAN-D4": 9.0, "CCSD(T)": 8.0}], "agreement": {"margin": 0.5, "all methods": {"on_each_member's_sign": {"agree": 2, "disagree": 0}, "on_each_pair's_order": {"agree": 1, "disagree": 0}}, "PBE0-D3(BJ) against ωB97M-V": {"on_each_member's_sign": {"agree": 2, "disagree": 0}, "on_each_pair's_order": {"agree": 1, "disagree": 0}, "mean_difference": 1.65, "mean_absolute_difference_as_percent_of_the_mean_size": 19.9, "mean_absolute_difference_in_changes_between_members_as_percent_of_their_mean_size": 13.6}, "r²SCAN-D4 against ωB97M-V": {"on_each_member's_sign": {"agree": 2, "disagree": 0}, "on_each_pair's_order": {"agree": 1, "disagree": 0}, "mean_difference": 2.2, "mean_absolute_difference_as_percent_of_the_mean_size": 26.5, "mean_absolute_difference_in_changes_between_members_as_percent_of_their_mean_size": 36.4}, "CCSD(T) against ωB97M-V": {"on_each_member's_sign": {"agree": 2, "disagree": 0}, "on_each_pair's_order": {"agree": 1, "disagree": 0}, "mean_difference": 0.8, "mean_absolute_difference_as_percent_of_the_mean_size": 9.6, "mean_absolute_difference_in_changes_between_members_as_percent_of_their_mean_size": 0.0}}}, {"quantity": "log₁₀ K of binding, with no outer waters", "methods_and_checks": ["Single points in def2-TZVPD and SMD water, with any CCSD(T) in a local approximation (DLPNO) and near its basis limit, on B3LYP-D4's structures and vibrations of the lowest forms that a learned potential proposed, at 25 °C. Each species' form was chosen by ωB97M-V, allowing for outer waters, and so needn't be its lowest without them, or in another method. Against 553 binding constants that were measured, or follow from measured constants, ωB97M-V's values with no outer waters were 9.3 powers of ten off on average (185% of their mean size), with a mean error of +9.3. The other methods' average misses were: PBE0-D3(BJ) 10.0, r²SCAN-D4 10.1, LC-ωPBE-D3(BJ) 10.4, CCSD(T) 9.1 (on 188). Between like-charged cases that differ only in the ion or the ligand, the 2741 changes were off by 121% of their measured mean size, and 93% of the 1754 of a power of ten or more had the right sign. Within one oxidation state, the 2708 changes were off by 120% of their measured mean size, and 93% of the 1736 of a power of ten or more had the right sign. The check of ωB97M-V, whose marks were 2 powers of ten, 50% and 85%, was missed."], "members": [{"member": "n = 1", "note": "[Ru(H₂O)₆]²⁺ + NH₂OH ⇌ [Ru(NH₂OH)(H₂O)₅]²⁺ + H₂O. Its record lists a doubt.", "ωB97M-V": 9.1, "PBE0-D3(BJ)": 11.1, "r²SCAN-D4": 11.9, "LC-ωPBE-D3(BJ)": 10.0, "CCSD(T)": 10.0}, {"member": "n = 2", "note": "[Ru(NH₂OH)(H₂O)₅]²⁺ + NH₂OH ⇌ [Ru(NH₂OH)₂(H₂O)₄]²⁺ + H₂O.", "ωB97M-V": 8.1, "PBE0-D3(BJ)": 9.9, "r²SCAN-D4": 10.5, "LC-ωPBE-D3(BJ)": 9.0, "CCSD(T)": 8.8}], "agreement": {"margin": 0.5, "all methods": {"on_each_member's_sign": {"agree": 2, "disagree": 0}, "on_each_pair's_order": {"agree": 1, "disagree": 0}}, "PBE0-D3(BJ) against ωB97M-V": {"on_each_member's_sign": {"agree": 2, "disagree": 0}, "on_each_pair's_order": {"agree": 1, "disagree": 0}, "mean_difference": 1.9, "mean_absolute_difference_as_percent_of_the_mean_size": 22.1, "mean_absolute_difference_in_changes_between_members_as_percent_of_their_mean_size": 20.0}, "r²SCAN-D4 against ωB97M-V": {"on_each_member's_sign": {"agree": 2, "disagree": 0}, "on_each_pair's_order": {"agree": 1, "disagree": 0}, "mean_difference": 2.6, "mean_absolute_difference_as_percent_of_the_mean_size": 30.2, "mean_absolute_difference_in_changes_between_members_as_percent_of_their_mean_size": 40.0}, "LC-ωPBE-D3(BJ) against ωB97M-V": {"on_each_member's_sign": {"agree": 2, "disagree": 0}, "on_each_pair's_order": {"agree": 1, "disagree": 0}, "mean_difference": 0.9, "mean_absolute_difference_as_percent_of_the_mean_size": 10.5, "mean_absolute_difference_in_changes_between_members_as_percent_of_their_mean_size": 0.0}, "CCSD(T) against ωB97M-V": {"on_each_member's_sign": {"agree": 2, "disagree": 0}, "on_each_pair's_order": {"agree": 1, "disagree": 0}, "mean_difference": 0.8, "mean_absolute_difference_as_percent_of_the_mean_size": 9.3, "mean_absolute_difference_in_changes_between_members_as_percent_of_their_mean_size": 20.0}}}, {"quantity": "the product's shortest bond from the centre to that ligand, in Å", "methods_and_checks": ["B3LYP-D4 in C-PCM water, with no outer waters. Each species' form was chosen by ωB97M-V, allowing for outer waters, and so needn't be its lowest without them, or in another method."], "members": [{"member": "n = 1", "note": "In [Ru(NH₂OH)(H₂O)₅]²⁺.", "B3LYP-D4": 2.054}, {"member": "n = 2", "note": "In [Ru(NH₂OH)₂(H₂O)₄]²⁺.", "B3LYP-D4": 2.06}]}]}